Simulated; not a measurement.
{"formula": "Pb3P2S8", "space_group": "P2_13", "property": "effective masses", "method": {"name": "r²SCAN+rVV10 without spin–orbit coupling or phonons, as the bare bands' conductivity masses, averaged over each edge's carriers at 300 K", "program": "The DFT code and BoltzTraP2 26.3.1"}, "notes": ["The distance to the next band is the least at one k-point, among the states within 0.1 eV of the edge.", "Spin–orbit coupling on its heavy atoms can change the masses markedly.", "Coordinates of k are in the reciprocal axes of the conventional cell.", "The remaining notes are on the crystal's structure and ground state.", "The gap in r²SCAN+rVV10 is typically 20 to 30% too narrow, by our tests.", "With spin–orbit coupling a gap in r²SCAN+rVV10 is usually too narrow, so it needn't be nearer the real one than the gap without."], "caution": "Some of these results are doubtful; see the notes after them.", "structure": {"cell": {"a": 10.931}, "sites": [["Pb", "12b", 0.0071, 0.2753, 0.8878], ["P", "4a", 0.4014, 0.4014, 0.4014], ["P", "4a", 0.6765, 0.6765, 0.6765], ["S", "4a", 0.2936, 0.2936, 0.2936], ["S", "4a", 0.7864, 0.7864, 0.7864], ["S", "12b", 0.0081, 0.745, 0.342], ["S", "12b", 0.0197, 0.701, 0.0377]], "relaxed_in": "r²SCAN+rVV10", "starting_structure": "a calculated one from the Materials Project"}, "values": {"electron_mass_mₑ": 2.2, "electron_density_of_states_mass_mₑ": 5.3, "effective_density_of_conduction_states_at_300_K_per_cm3": 3e+20, "conduction_bottom_at": "near k = (0.22, 0, 0)", "distance_to_the_next_conduction_band_eV": 0.0, "hole_mass_mₑ": 4.6, "hole_density_of_states_mass_mₑ": 8.3, "effective_density_of_valence_states_at_300_K_per_cm3": 6e+20, "valence_top_at": "near k = (0.22, 0.22, 0.22)", "distance_to_the_next_valence_band_eV": 0.0}, "ground_state": {"method": "r²SCAN+rVV10", "program": "dft", "energy_above_hull_meV_per_atom": 0, "magnetic_order": "none"}, "notes_on_the_results": {"notes": ["A check of the slopes at some points suggests that the interpolation makes the holes about 8% too light.", "The remaining notes are on the crystal's structure and ground state.", "The ground state's band edges weren't searched for again with spin–orbit coupling, so its gap with that may be too wide."], "on_the_method": {"known_error": "We have no test on bands as narrow as its holes', whose masses depend strongly on the functional, and whose real carriers often hop as small polarons."}}, "run_times": {"this_property": ["r²SCAN+rVV10 single point with band energies, 7 runs (52 atoms, 3×3×3 k-mesh): from 14 s (bands at 2 k-points) to 5.9 min (bands at 320 k-points) on 16 vCPUs (AMD EPYC), summing to 17 min.", "BoltzTraP2, band interpolation and Boltzmann transport (52 atoms, 20 bands, 204 irreducible k-points): 7 s on 4 vCPUs (AMD EPYC).", "Together these used 4.5 vCPU-hours."]}}